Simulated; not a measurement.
{"formula": "Sr2Cu4AlSi3", "space_group": "P-4m2", "property": "electric field gradients and quadrupole couplings", "method": {"name": "r²SCAN", "program": "dft", "known_error": "In our tests on 74 crystals, 83 quadrupole couplings of various elements lay typically 10% from the measured ones, and within 25% four times in five, though small ones can be far off."}, "caution": "Some of these results are doubtful; see the notes after them.", "values": {"sites": null}, "structure": {"cell": {"a": 4.133, "c": 10.25}, "sites": [["Sr", "2g", 0, 0.5, 0.2426], ["Cu", "1a", 0, 0, 0], ["Cu", "1b", 0.5, 0.5, 0], ["Cu", "2g", 0, 0.5, 0.6338], ["Al", "1c", 0.5, 0.5, 0.5], ["Si", "1d", 0, 0, 0.5], ["Si", "2g", 0, 0.5, 0.8776]], "relaxed_in": "r²SCAN", "starting_structure": "a calculated one from the Alexandria database"}, "ground_state": {"method": "r²SCAN", "program": "dft", "energy_above_hull_meV_per_atom": 75, "magnetic_order": "none"}, "notes_on_the_results": {"notes": ["The gradients are for atoms at rest. Vzz is the tensor's principal value of largest size, in 10²¹ V/m², and η its asymmetry. C_Q is the size of eQVzz/h, for ⁶³Cu, which has spin 3/2 and Q = −220 mb (Stone, IAEA, INDC(NDS)-0833, 2021). A site's number counts its element's sites in the structure's order. None is given as a value, since a gradient at Cu didn't settle.", "The gradient at Cu1 didn't settle, since its Vzz of about +0.10 changes by 0.06 on a coarser mesh of k-points.", "The gradient at Cu2 didn't settle, since its Vzz of about +0.14 changes by 0.04 on a coarser mesh of k-points.", "At Cu3, Vzz = +1.97 at right angles to c and η = 0.44, so ⁶³Cu has C_Q = 10.5 MHz and its NQR line at 5.41 MHz.", "By Löwdin's projections, Cu3's d orbitals hold 9.68 electrons, and dxy + dx²−y² − (dxz + dyz)/2 − dz² is +0.01, with z along the axis of Vzz. These counts move charge from anions to cations, so they compare only between sites with like neighbours, and to about 0.03 electron. A positive imbalance makes Vzz more positive, but uneven p orbitals, which aren't counted, often outweigh it.", "Vzz at other sites: Sr +2.57, Al −2.17, Si1 −2.45, Si2 +1.13.", "At another element's site that isn't called unsure, a coarser mesh of k-points may change the gradient by up to a quarter, or by 0.04 × 10²¹ V/m² where it is small."]}, "run_times": {"this_property": ["r²SCAN single point with electric field gradients (10 atoms, 2,250 k-points): 31 s on 16 vCPUs (AMD EPYC).", "r²SCAN single point with electric field gradients (10 atoms, 1,024 k-points): 51 s on 4 vCPUs (AMD EPYC).", "r²SCAN single point (10 atoms, 486 k-points): 40 s on 4 vCPUs (AMD EPYC).", "Together these used 14 vCPU-minutes."]}}